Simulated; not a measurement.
{"formula": "Sr2PdPtBi4", "space_group": "Amm2", "property": "electric field gradients and quadrupole couplings", "method": {"name": "r²SCAN+rVV10", "program": "our DFT code", "known_error": "These runs use's own PAW data, which differ from the ground state's."}, "notes": ["Spin–orbit coupling is left out, which can move the gradients at and beside Pt and Bi. In our tests it moved some heavy elements' by next to nothing, and Bi's in Bi₂Se₃ by over half.", "We haven't compared a gradient at Pt with measurement, so the known error doesn't cover it."], "caution": "Some of these results are doubtful; see the notes after them.", "structure": {"cell": {"a": 5.174, "b": 4.777, "c": 18.937}, "sites": [["Sr", "2a", 0, 0, 0], ["Sr", "2b", 0.5, 0, 0.2144], ["Pd", "2a", 0, 0, 0.7911], ["Pt", "2b", 0.5, 0, 0.4237], ["Bi", "2a", 0, 0, 0.3628], ["Bi", "2a", 0, 0, 0.6496], ["Bi", "2b", 0.5, 0, 0.5656], ["Bi", "2b", 0.5, 0, 0.8518]], "relaxed_in": "r²SCAN+rVV10", "starting_structure": "a calculated one from the Open Quantum Materials Database"}, "values": {"sites": {"Sr1": {"Vzz_1e21_V_per_m2": -0.56, "asymmetry": 0.03, "isotope": "87Sr", "quadrupole_coupling_size_MHz": 4.12, "highest_NQR_line_MHz": 0.686}, "Sr2": {"Vzz_1e21_V_per_m2": -0.58, "asymmetry": 0.76, "isotope": "87Sr", "quadrupole_coupling_size_MHz": 4.29, "highest_NQR_line_MHz": 0.68}, "Pd": {"Vzz_1e21_V_per_m2": 2.16, "asymmetry": 0.89, "isotope": "105Pd", "quadrupole_coupling_size_MHz": 34.5, "highest_NQR_line_MHz": 9.29}, "Pt": {"Vzz_1e21_V_per_m2": 5.12, "asymmetry": 0.9}, "Bi1": {"Vzz_1e21_V_per_m2": -33.6, "asymmetry": 0.95, "Vzz_axis": "along c", "isotope": "209Bi", "quadrupole_coupling_size_MHz": 343, "highest_NQR_line_MHz": 52.7}, "Bi2": {"Vzz_1e21_V_per_m2": 56.0, "asymmetry": 0.6, "Vzz_axis": "along a", "isotope": "209Bi", "quadrupole_coupling_size_MHz": 572, "highest_NQR_line_MHz": 92.5}, "Bi3": {"Vzz_1e21_V_per_m2": 55.1, "asymmetry": 0.71, "Vzz_axis": "along a", "isotope": "209Bi", "quadrupole_coupling_size_MHz": 562, "highest_NQR_line_MHz": 89.8}, "Bi4": {"Vzz_1e21_V_per_m2": -34.6, "asymmetry": 0.46, "Vzz_axis": "along c", "isotope": "209Bi", "quadrupole_coupling_size_MHz": 354, "highest_NQR_line_MHz": 57.9}}}, "ground_state": {"method": "r²SCAN+rVV10", "program": "our DFT code", "energy_above_hull_meV_per_atom": 57, "magnetic_order": "none"}, "notes_on_the_results": {"notes": ["The gradients are for atoms at rest. Vzz is the tensor's principal value of largest size. A coupling is the size of eQVzz/h, for the isotope's tabulated quadrupole moment Q (Stone, IAEA, INDC(NDS)-0833, 2021, and for Bi arXiv:2503.19488). A site's number counts its element's sites in the structure's order.", "By Löwdin's projections in our DFT code, Bi2's p orbital along the axis of Vzz holds 0.95 electrons, and the two across it 1.26 each on average; Bi3's p orbital along the axis of Vzz holds 0.94 electrons, and the two across it 1.25 each on average; Bi4's p orbital along the axis of Vzz holds 1.25 electrons, and the two across it 1.04 each on average. These counts move charge from anions to cations, so they compare only between sites with like neighbours, and to about 0.03 electron. In our tests such counts followed large changes of a gradient, but not always those of about 10%.", "The gradient at Pd and Pt is what is left of large parts that cancel. In our repeats of gradients over 0.3 × 10²¹ V/m² that passed our other checks, our DFT code's and VASP's sizes differed by over a quarter at 3 of 36 sites of Pd.", "At Sr1, Sr2, Pd and Pt, a coarser mesh of k-points may change the gradient by up to a quarter, or by 0.04 × 10²¹ V/m² where it is small.", "Where the asymmetry is near 1, Vzz's sign and axis say little."]}, "run_times": {"this_property": ["Our DFT code, r²SCAN+rVV10 single point with electric field gradients (8 atoms, 1,728 k-points): 4.9 min on 4 vCPUs (Intel Xeon).", "Our DFT code, r²SCAN+rVV10 single point with electric field gradients on a coarser k-mesh as a check (8 atoms, 900 k-points): 64 s on 4 vCPUs (Intel Xeon).", "Our DFT code, r²SCAN+rVV10 single point (8 atoms, 450 k-points): 27 s on 16 vCPUs (AMD EPYC).", "Together these used 31 vCPU-minutes."]}}